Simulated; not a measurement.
{"formula": "ZnIn2Te3S", "space_group": "P1", "property": "phonon spectrum", "method": {"name": "harmonic phonons by finite displacements in r²SCAN+rVV10", "program": "The DFT code for the forces and phonopy 4.13 for the dynamical matrices, with our own scripts for the force constants, their interpolation and the sums", "known_error": "In our tests of r²SCAN on insulators without moments, the highest optical frequency at Γ, without any longitudinal shift, was typically 1.3% from the measured one (91 crystals) and the entropy at 298 K 1.2% (62), with nine in ten within about 6 and 4%, but one soft polar mode was 30% too low. Those tests had phonopy's usual interpolation, and not this one, which hasn't been tested against measurement. It's least sure for the softest sound waves, which it can make too stiff or too soft, and so for the displacements, above all in layers, chains or molecules."}, "notes": ["The force constants are from frozen waves at 8 distinct wavevectors, on a superlattice that is at least 11 Å across.", "The LO–TO splitting is from Born charges and ε∞ found by perturbation theory with r²SCAN.", "The optical frequencies at Γ are without the shift of the longitudinal modes.", "The sums over the modes are given whether or not the crystal survives to each temperature, and leave out anharmonicity and thermal expansion.", "An instability between the calculated wavevectors could be missed, as could a weak one to a uniform strain.", "The Debye temperature is that of a Debye spectrum with the same mean frequency, and can lie far from the usual one, which rests on the sound waves.", "Wavevectors q are in the reciprocal axes of the conventional cell.", "The values leave out spin–orbit coupling.", "The remaining notes are on the crystal's structure and ground state.", "The gap in r²SCAN+rVV10 is typically 20 to 30% too narrow, by our tests.", "With spin–orbit coupling a gap in r²SCAN+rVV10 is usually too narrow, so it needn't be nearer the real one than the gap without."], "structure": {"cell": {"a": 5.999, "b": 6.02, "c": 7.331, "alpha": 65.91, "beta": 65.92, "gamma": 89.04}, "sites": [["Zn", "1a", 0, 0, 0], ["In", "1a", 0.5282, 0.4681, 0.0057], ["In", "1a", 0.7731, 0.2366, 0.5255], ["Te", "1a", 0.1465, 0.055, 0.2764], ["Te", "1a", 0.3651, 0.8526, 0.7408], ["Te", "1a", 0.611, 0.6349, 0.2794], ["S", "1a", 0.9005, 0.3481, 0.7685]], "relaxed_in": "r²SCAN+rVV10", "starting_structure": "a calculated one from the Open Quantum Materials Database"}, "values": {"has_imaginary_modes": false, "highest_frequency_cm-1": 307, "optical_frequencies_at_gamma_cm-1": [55, 58, 65, 71, 79, 90, 126, 143, 151, 160, 161, 168, 170, 173, 178, 224, 284, 288], "highest_longitudinal_frequency_at_gamma_cm-1": 307, "frequencies_at_zone_boundary_cm-1": {"q = (1/2, 1/2, 1/2)": [27, 37, 44, 46, 51, 56, 65, 75, 102, 137, 145, 146, 161, 163, 165, 170, 178, 182, 228, 283, 291], "q = (1/2, 0, 1/2)": [31, 49, 54, 59, 60, 65, 71, 75, 90, 122, 135, 146, 159, 164, 166, 169, 177, 186, 226, 289, 298], "q = (1/2, 1/2, 0)": [32, 36, 41, 41, 46, 63, 64, 85, 93, 132, 146, 153, 160, 163, 169, 171, 175, 178, 225, 288, 290], "q = (0, 1/2, 1/2)": [32, 49, 54, 58, 63, 64, 70, 74, 89, 124, 133, 147, 158, 163, 166, 170, 175, 188, 226, 287, 299], "q = (1/2, 0, 0)": [37, 43, 54, 57, 62, 65, 73, 78, 85, 125, 134, 144, 160, 162, 168, 173, 179, 186, 226, 290, 293], "q = (0, 1/2, 0)": [38, 43, 52, 56, 62, 66, 74, 79, 86, 124, 135, 144, 160, 163, 167, 172, 176, 187, 227, 289, 293], "q = (0, 0, 1/2)": [40, 43, 46, 47, 58, 61, 66, 68, 81, 122, 148, 151, 160, 164, 167, 168, 183, 185, 230, 283, 299]}, "dispersion_cm-1": {"(ζ, 0, 0)": {"ζ = 0": [0, 0, 0, 55, 58, 65, 71, 79, 92, 126, 144, 151, 161, 163, 169, 173, 176, 186, 226, 288, 293], "ζ = 1/8*": [13, 17, 22, 57, 59, 63, 70, 79, 90, 126, 143, 150, 161, 163, 169, 173, 177, 186, 226, 288, 293], "ζ = 1/4*": [25, 31, 41, 56, 61, 65, 68, 78, 88, 126, 140, 147, 160, 163, 169, 173, 179, 185, 226, 289, 293], "ζ = 3/8*": [34, 40, 51, 58, 61, 64, 72, 77, 86, 125, 136, 145, 160, 162, 168, 173, 179, 185, 226, 290, 293], "ζ = 1/2": [37, 43, 54, 57, 62, 65, 73, 78, 85, 125, 134, 144, 160, 162, 168, 173, 179, 186, 226, 290, 293]}, "(0, ζ, 0)": {"ζ = 0": [0, 0, 0, 55, 58, 65, 71, 79, 92, 126, 144, 151, 160, 164, 169, 172, 175, 186, 228, 288, 292], "ζ = 1/8*": [13, 17, 22, 57, 59, 64, 70, 79, 91, 126, 143, 150, 160, 164, 169, 172, 176, 186, 228, 288, 292], "ζ = 1/4*": [25, 31, 41, 55, 62, 64, 69, 78, 89, 126, 140, 147, 160, 163, 168, 173, 176, 186, 227, 289, 292], "ζ = 3/8*": [34, 41, 49, 59, 60, 65, 72, 78, 87, 125, 137, 145, 160, 163, 167, 173, 176, 187, 227, 289, 293], "ζ = 1/2": [38, 43, 52, 56, 62, 66, 74, 79, 86, 124, 135, 144, 160, 163, 167, 172, 176, 187, 227, 289, 293]}, "(0, 0, ζ)": {"ζ = 0": [0, 0, 0, 55, 58, 65, 71, 79, 94, 127, 143, 151, 160, 165, 168, 170, 178, 181, 226, 284, 302], "ζ = 1/8*": [13, 13, 21, 55, 58, 64, 70, 77, 93, 127, 144, 151, 160, 165, 168, 170, 178, 181, 227, 284, 302], "ζ = 1/4*": [25, 26, 40, 54, 55, 62, 66, 73, 90, 126, 146, 150, 161, 165, 168, 169, 181, 182, 228, 283, 301], "ζ = 3/8*": [35, 36, 50, 51, 57, 60, 62, 69, 85, 124, 148, 150, 161, 164, 167, 169, 182, 184, 229, 283, 300], "ζ = 1/2": [40, 43, 46, 47, 58, 61, 66, 68, 81, 122, 148, 151, 160, 164, 167, 168, 183, 185, 230, 283, 299]}}, "density_of_states": {"bin_width_cm-1": 20, "percent_of_modes": [0, 7, 16, 14, 5, 0, 7, 8, 22, 5, 0, 5, 0, 0, 9, 0]}, "mean_frequency_cm-1": 132, "mean_frequency_by_element_cm-1": {"Zn": 135, "In": 118, "Te": 106, "S": 233}, "debye_temperature_of_the_mean_frequency_K": 253, "widest_gap_cm-1": 52, "branch_groups": [{"branches": 9, "range_cm-1": [0, 103], "kinetic_energy_percent": {"Te": 52, "In": 33, "Zn": 11}}, {"branches": 9, "range_cm-1": [122, 188], "kinetic_energy_percent": {"Te": 48, "In": 29, "Zn": 19}}, {"branches": 1, "range_cm-1": [224, 231], "kinetic_energy_percent": {"S": 55, "In": 21, "Zn": 21}}, {"branches": 2, "range_cm-1": [283, 307], "kinetic_energy_percent": {"S": 86}}], "zero_point_energy_meV_per_atom": 24.5, "vibrational_free_energy_meV_per_atom": {"50 K": 23, "100 K": 16, "200 K": -10, "298 K": -48, "600 K": -207, "1000 K": -479}, "vibrational_entropy_J_per_K_mol_atoms": {"50 K": 7.6, "100 K": 17.8, "200 K": 32.2, "298 K": 41.5, "600 K": 58.6, "1000 K": 71.2}, "isochoric_heat_capacity_J_per_K_mol_atoms": {"50 K": 10.9, "100 K": 18.2, "200 K": 22.7, "298 K": 23.9, "600 K": 24.7, "1000 K": 24.8}, "isochoric_specific_heat_at_298_K_J_per_g_K": 0.235, "mean_on_site_force_constant_N_per_m": {"Zn": 85, "In": 125, "Te": 106, "S": 115}, "rms_displacement_along_one_axis_at_298_K_Å": {"Zn": 0.13, "In": 0.124, "Te": 0.118, "S": 0.12}, "rms_displacement_along_one_axis_at_0_K_Å": {"Zn": 0.051, "In": 0.043, "Te": 0.042, "S": 0.055}, "rms_displacement_by_axis_at_298_K_Å": {"Zn": {"a": 0.128, "b": 0.13, "c": 0.127}, "In": {"a": 0.126, "b": 0.124, "c": 0.119}, "Te": {"a": 0.118, "b": 0.117, "c": 0.116}, "S": {"a": 0.121, "b": 0.123, "c": 0.118}}}, "ground_state": {"method": "r²SCAN+rVV10", "program": "dft", "energy_above_hull_meV_per_atom": 42, "magnetic_order": "none"}, "notes_on_the_results": {"notes": ["For the interpolation, each force constant, apart from the dipoles' part, which is summed by Ewald's method, is shared among its pair's periodic images, with weights that fall as the seventh power of their distance, and the shares are then adjusted to meet Born and Huang's conditions of rotational invariance and zero stress. That leaves the modes at the superlattice's own wavevectors as they were calculated.", "The zone's boundary is listed only where a wave doubles the cell. The softest mode there has 55% of its kinetic energy on Te and 37% on In.", "The dispersion's lines are in the reciprocal axes of the conventional cell, and run from Γ up to the wave that doubles the primitive cell. A point with * is interpolated, which is least sure for the lowest branches, and can make a real mode imaginary, or an imaginary one real. At ζ = 0 the longitudinal modes have their shift for that direction."]}, "run_times": {"this_property": ["r²SCAN+rVV10 single point, 190 runs: from 11 s (7 atoms, 192 k-points) to 58 s (14 atoms, 96 k-points) on 16 vCPUs, summing to 65 min.", "r²SCAN DFPT permittivity and Born charges with their ground state (7 atoms, 150 k-points, 448-point k-mesh for the density and further k-points of its own for the field's response): 2.1 min on 16 vCPUs (AMD EPYC).", "phonopy, phonon spectrum and thermal properties from given force constants (7 atoms): 3 s on 4 vCPUs (AMD EPYC).", "phonopy, phonon spectrum and thermal properties from given force constants (7 atoms): 14 s on 1 vCPU (Intel Xeon).", "phonopy, phonon density of states from given force constants (7 atoms): 5 s on 1 vCPU (Intel Xeon).", "phonopy, phonon dispersion from given force constants (7 atoms): 1 s on 1 vCPU (Intel Xeon).", "Together these used 18 vCPU-hours."]}}